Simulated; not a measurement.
{"formula": "Pt3Cu4Zn", "space_group": "Immm", "property": "Bader charges", "method": {"name": "r²SCAN, with Bader's analysis of the density", "program": "our DFT code", "known_error": "In our tests on over 100 crystals, our DFT code's and VASP's mean charges of an element differed by 0.01 e in the median, and by about 0.3 e at most, in perchlorates, where our DFT code's match a calculation with all the electrons."}, "notes": ["Sites are numbered by element in the order of the structure's list, and are given only where an element's atoms differ by 0.05 e or more.", "A Bader charge is not an oxidation state: in a salt it's usually smaller, and in an alloy it also counts how the atoms share the space.", "Our own script averages the atoms' charges, and gives any maximum of the density on a bond between two like atoms of a non-metal or metalloid to those atoms.", "Electrons between the atoms, as in an electride, count as an atom's unless the density has a maximum there.", "The values leave out spin–orbit coupling."], "structure": {"cell": {"a": 3.673, "b": 3.872, "c": 14.854}, "sites": [["Pt", "2a", 0, 0, 0], ["Pt", "4j", 0.5, 0, 0.3689], ["Cu", "4i", 0, 0, 0.249], ["Cu", "4j", 0.5, 0, 0.1322], ["Zn", "2c", 0.5, 0.5, 0]], "relaxed_in": "r²SCAN", "starting_structure": "a calculated one from the Alexandria database"}, "values": {"mean_charges_e": {"Pt": -0.58, "Cu": 0.26, "Zn": 0.69}, "charges_of_unlike_sites_e": {"Pt1": -0.51, "Pt2": -0.61, "Cu1": 0.23, "Cu2": 0.29}, "mean_basin_volumes_Å3": {"Pt": 17.6, "Cu": 10.7, "Zn": 10.1}}, "ground_state": {"method": "r²SCAN", "program": "our DFT code", "energy_above_hull_meV_per_atom": 25, "magnetic_order": "none"}, "run_times": {"this_property": ["Our DFT code, r²SCAN single point with Bader charges (8 atoms, 972 k-points): 43 s on 4 vCPUs (AMD EPYC)."]}}